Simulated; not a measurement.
{"formula": "YCuO2", "space_group": "P6_3/mmc", "property": "barrier to an ion's migration", "of": {"ion": "Cu", "charge": 1, "mechanism": "interstitial", "path": "the easiest that leads in all three directions"}, "method": {"name": "r²SCAN in a supercell, on paths from nudged elastic bands in the learned potential PET-MAD", "program": "The DFT code, with UPET 0.3.1 and ASE 3.30 for the paths", "known_error": "For insulators' own interstitials we have compared only four barriers with measurements, and plain r²SCAN was 0.2 to 0.4 eV too low for F in three fluorites, and 0.06 for Ag in AgBr; the highest of those barriers is about 1.0 eV."}, "notes": ["The barrier is the least energy, above the lowest form of one isolated interstitial, at which the hops that were found join into one network in three directions. The energy to make the interstitial, its binding to other defects, and zero-point motion are left out.", "The supercell has 72 atoms and repeats every 10.6 Å, with the crystal's lattice held. The interstitial is made by adding Cu⁺, against a uniform background charge, so no polaron goes with it.", "The potential's own figures, the hops' lengths and the size corrections come from structures that the learned potential PET-MAD relaxed and DFT didn't. The potential was trained on r²SCAN, and has no notion of charge.", "Each energy has its own size correction, for the strain between the defect and its periodic copies, which the potential finds in a cell of 216 atoms.", "The search follows a limited number of forms and hops, and can miss a lower path.", "Fixed settings of the search for hops, unless a run says otherwise: BFGS relaxes the defect's forms to 0.015 eV/Å or for 150 steps, whichever comes first. Each hop is first relaxed halfway along, in up to 5 of the roomiest ways past the atoms in between. Only hops that may bear on a barrier, and a few more, get a band, by one of those ways. Another way gets one only if its middle lies below that band's top, so a lower way can be missed. A band starts with 5 to 9 images between its ends, and has springs of 1 eV/Å² and the improved tangent. FIRE moves it to 0.3 eV/Å or for 25 steps, and then, with its top image climbing and looser limits for the others, to 0.04 eV/Å or for 80 steps. A band that passes a resting place is split there. A top image that hasn't settled is then moved on its own, by BFGS. A hop is given up if its ends relax to other places, if over 0.12 eV/Å is left on its top image, or if an atom jumps over 2.2 Å between images. In a larger cell BFGS relaxes each form and saddle to 0.01 eV/Å or for 110 steps, with a saddle kept from moving along its unstable mode, or along its band if none is found. It counts as lost there if its fastest atom's distance to one of its 4 nearest neighbours changes by over 0.3 Å. Any band still running 120 minutes into the search is stopped, and so is any relaxation at 180 minutes.", "Fixed settings of the denser bands in PET-MAD: up to 12 hops that still have no saddle, and may decide the easiest path or the barrier that was asked for, get such bands from two starts, and keep the lower. Those have 7 to 35 images between their ends, whatever number the run has set, and springs of 5 eV/Å². FIRE moves them whole for up to 250 steps, and only then do their top images climb, by BFGS. They are given up 220 minutes into the search, and in this potential the search's other two limits on time are 180 minutes longer than usual.", "Fixed settings of DFT's correction of a hop: it takes up to 10 quasi-Newton steps, which start from the potential's force constants and move no atom over 0.2 Å. They end once the next is predicted to change the energy by under 0.02 eV, or 0.06 after the last that is allowed, and that change is added. A saddle whose first forces reach 0.15 eV/Å (rms) is also tested by a step off it, if any step is left.", "The remaining notes are on the crystal's structure and ground state.", "r²SCAN binds monovalent Cu in oxides too weakly against divalent Cu and the metal, by about 0.1 eV for each Cu atom in our test against measurement. So it makes Cu₂O unstable against CuO and Cu, though the real one is stable.", "r²SCAN puts Cu's and Ag's filled d levels too high, so such a compound's gap is typically 0.8 to 1.5 eV too narrow, and can close."], "caution": "Some of these results are doubtful; see the notes after them.", "structure": {"cell": {"a": 3.533, "c": 11.329}, "sites": [["Y", "2a", 0, 0, 0], ["Cu", "2c", "1/3", "2/3", 0.25], ["O", "4f", "1/3", "2/3", 0.0904]], "relaxed_in": "r²SCAN", "starting_structure": "a calculated one from the Materials Project"}, "values": {"barrier_in_all_three_directions_eV": 3.96, "hops_calculated_in_DFT": [{"between": "form A and form A", "length_Å": 4.43, "direction": "along ⟨1 −1 1⟩", "saddle_above_the_lowest_form_eV": 3.96}], "neighbours_of_the_moving_ion": {"at_the_limiting_saddle": "3 O at 1.83 to 2.00 Å and 3 Y at 2.33 to 2.50 Å", "nearest_other_atom_there": "O at 2.66 Å", "nearest_O_there_had_they_not_moved": "1.11 to 2.14 Å"}, "size_correction_in_the_barrier_eV": -0.58, "by_the_learned_potential_alone": {"barrier_in_all_three_directions_eV": 4.17, "energies_along_the_limiting_hop_without_size_correction_eV": [0.0, 0.45, 1.75, 3.72, 4.75, 3.94, 1.93, 0.88, 0.43, 0.07, 0.01], "limiting_hop_bows_by_Å": 1.3}}, "ground_state": {"method": "r²SCAN", "program": "dft", "energy_above_hull_meV_per_atom": 20, "magnetic_order": "none"}, "notes_on_the_results": {"notes": ["As the potential relaxes it, without DFT, the interstitial can rest in several forms. Form A is at (0.67, 0.33, 0.17), with 3 O at 2.18 Å, 3 Y at 2.97 Å and 3 Cu at 2.37 Å. Form B, which is 0.32 eV higher, is a pair of Cu atoms 2.37 Å apart, in place of one on a site of Cu. Form C, which is 0.42 eV higher, is at (0.00, 0.00, 0.20), with 3 O at 2.21 to 2.39 Å, 1 Y at 2.69 Å and 3 Cu at 2.31 Å.", "For the interstitial, DFT's energy is that of a structure which the potential relaxed and DFT didn't, since DFT's forces on it were already small. The path also needs 1 other kind of hop, with a lower saddle, which this calculation left to the potential.", "On the potential's interstitial and saddle, r²SCAN found forces of 0.08 eV/Å (rms). Relaxing the saddle in r²SCAN moved atoms by up to 0.07 Å. That took 1 step for the saddle.", "Of 40 candidate hops, the potential has a finished band for 26. The search dropped 14 of the 40 beforehand, for lying over about 5 eV halfway or for sliding to another resting place. With no correction for the cell's size, it has the limiting hop's top at 4.75 eV. The lowest hops that this calculation left to the potential are one from form A to form A, of 1.72 Å along c, with its top at 0.27 eV; one from form A to form B, in which 2 atoms move together, by 1.14 and 1.10 Å, at 0.30 eV; one from form A to form A, in which 2 atoms move together, by 2.21 and 2.20 Å, at 0.39 eV.", "The easiest path, which crosses the crystal in the ab plane, takes 0.34 eV, by a calculation that rests partly on structures which only the potential relaxed.", "The potential's own barrier is rough, as any over 3 eV is, since a potential learns few cells that are so squeezed.", "In the supercell the potential has 0.40 eV for the saddle that limits its own easiest path, and on the same structures, with no atom moved, a second potential, PET-OMat, has 0.33 eV."]}, "run_times": {"this_property": ["The learned potential PET-MAD, relaxations and nudged elastic bands for an interstitial's hops, then single points of the smaller cell in PET-OMat (73 atoms, at least 26 paths, minima and saddles relaxed again with 217 atoms): 3.2 h on 16 vCPUs (AMD EPYC).", "The learned potential PET-MAD, finite-difference Hessian to precondition DFT's steps, 2 runs (73 atoms): 72 to 75 s each on 4 vCPUs (AMD EPYC).", "r²SCAN single point, 3 runs (73 atoms, 1 k-point, charged cell): 32 to 49 s each on 4 vCPUs (Intel Xeon), summing to 2.0 min.", "Together these used 51 vCPU-hours."]}}